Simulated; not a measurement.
{"formula": "Fe2Rh6Ir", "space_group": "C2/m", "property": "plasma frequency and Fermi velocity", "method": {"name": "r²SCAN", "program": "The DFT code and BoltzTraP2 26.3.1", "known_error": "In our tests on 28 metals, its plasma frequencies missed the measured ones by 13% in the median and were mostly too high, most of all in the magnets Fe and FeSn, at 1.7 and 2.6 times the measured."}, "notes": ["BoltzTraP2 interpolated the bands from 5250 irreducible k-points. The sums over the Fermi surface are at 300 K, without spin–orbit coupling. The plasma frequency is Drude's, unscreened. All electrons are taken to have one mean free path λ, which isn't calculated. Correlations that make electrons heavier are left out.", "These are the figures of the magnetic order that is given, and can change much with that order.", "The remaining notes are on the crystal's structure and ground state.", "r²SCAN puts the magnetic metals Cr, Fe and Co too low in energy beside many of their compounds, so one that has been made can seem unstable, most of all where that element is among its competing phases.", "r²SCAN can give a metal moments that are too large, or that the real one lacks, and can choose the wrong order."], "structure": {"cell": {"a": 13.905, "b": 2.697, "c": 7.204, "beta": 115.38}, "sites": [["Fe", "4i", 0.1471, 0, 0.6632], ["Rh", "4i", 0.19, 0, 0.3332], ["Rh", "4i", 0.3339, 0, 0.0052], ["Rh", "4i", 0.48, 0, 0.6629], ["Ir", "2a", 0, 0, 0]], "relaxed_in": "r²SCAN", "starting_structure": "a calculated one from the Alexandria database"}, "values": {"plasma_frequency_eV": 4.12, "rms_fermi_velocity_1e5_m_per_s": 2.87, "resistivity_times_mean_free_path_1e-16_ohm_m2": 9.29, "lowest_plasma_frequency_eV": 2.53, "highest_plasma_frequency_eV": 5.73, "resistivity_times_mean_free_path_along_best_axis_1e-16_ohm_m2": 5.21, "resistivity_times_mean_free_path_along_worst_axis_1e-16_ohm_m2": 19.0}, "ground_state": {"method": "r²SCAN", "program": "dft", "energy_above_hull_meV_per_atom": 73, "magnetic_order": "antiferromagnetic"}, "notes_on_the_results": {"notes": ["The plasma frequency is 5.73 eV along b, 3.43 at 3° from a and 2.53 at 3° from the normal to the ab plane, with a root mean square of 4.12. On their own k-mesh, these sums have 1.07 states per eV and atom at the Fermi level.", "The resistivity times λ is 5.21 × 10⁻¹⁶ Ω m² along b, 12.7 at 7° from a and 19.0 at 7° from the normal to the ab plane, with a harmonic mean of 9.29."]}, "run_times": {"this_property": ["r²SCAN single point with band energies, 40 runs (18 atoms, 432 k-points, spin-polarised): from 54 s (bands at 91 k-points) to 3.2 min (bands at 263 k-points) on 16 vCPUs, summing to 63 min.", "BoltzTraP2, band interpolation and Boltzmann transport, 4 runs (18 atoms): from 7 s (50 bands, 91 irreducible k-points) to 34 s (52 bands, 1,777 irreducible k-points) on 4 vCPUs (Intel Xeon), summing to 70 s.", "BoltzTraP2, band interpolation and Boltzmann transport (18 atoms, 52 bands, 5,250 irreducible k-points): 77 s on 32 vCPUs (AMD EPYC).", "Together these used 18 vCPU-hours."]}}